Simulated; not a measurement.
{"formula": "Sr3Y(BO3)3", "space_group": "R-3", "property": "Seebeck coefficient against doping and temperature", "of": {"carriers": "electrons"}, "method": {"name": "Boltzmann equation at a constant relaxation time, on HSE06's bands with spin–orbit coupling, as our own script fitted them to its levels and r²SCAN's", "program": "The DFT code and BoltzTraP2 26.3.1", "known_error": "In our only tests with gaps over 1 eV in r²SCAN, on three oxides and TiCoSb, whose gaps reach 2.2 eV, it fell short of all 14 measured coefficients, typically by a third."}, "notes": ["BoltzTraP2 interpolated the bands from 87 k-points that symmetry leaves distinct, and misses further points near the edges by about 2 meV.", "Each mass is that of one parabolic band with as many electrons and the same conductivity or Seebeck coefficient.", "The values without an axis are for grains of all orientations side by side.", "While one sign of carrier conducts, the coefficient depends on how the relaxation time changes with energy, and not on its length. The second set of values has scattering in proportion to the density of states, which in doped crystals missed measurements by more, nearly always falling short, and sometimes had the wrong sign.", "The highest power factor is sought among the dopings of 10¹⁷ to 10²¹ per cm³ that give the coefficient the carriers' own sign, and leave the Fermi level within 0.5 eV of the gap.", "Doping only moves the Fermi level in the static crystal's bands, which is crude at 10²¹ per cm³. Phonon drag and polarons are left out, and whether the crystal can be so doped or so heated isn't calculated.", "The remaining notes are on the crystal's structure and ground state.", "The gap in r²SCAN is typically 20 to 30% too narrow, by our tests."], "caution": "Some of these results are doubtful; see the notes after them.", "structure": {"cell": {"a": 12.372, "c": 9.382}, "sites": [["Sr", "18f", 0.0418, 0.4647, 0.3132], ["Y", "3a", 0, 0, 0], ["Y", "3b", 0, 0, 0.5], ["B", "18f", 0.0561, 0.2013, 0.2378], ["O", "18f", 0.0068, 0.7408, 0.8072], ["O", "18f", 0.0465, 0.8797, 0.1443], ["O", "18f", 0.0584, 0.1763, 0.3816]], "relaxed_in": "r²SCAN", "starting_structure": "a calculated one from the Materials Project"}, "values": {"net_doping_per_cm3": [1e+18, 1e+19, 1e+20, 1e+21], "seebeck_coefficient_microvolt_per_K": {"300 K": [-409, -218, -71, null], "600 K": [-499, -304, -128, null], "900 K": [-553, -356, -171, -42]}, "seebeck_coefficient_with_scattering_by_density_of_states_microvolt_per_K": {"300 K": [-358, -173, -43, null], "600 K": [-448, -253, -86, null], "900 K": [-498, -302, -120, 24]}, "seebeck_coefficient_by_axis_microvolt_per_K": {"a": {"300 K": [-409, -218, -71, null], "600 K": [-499, -303, -128, null], "900 K": [-552, -355, -170, -40]}, "c": {"300 K": [-409, -218, -71, null], "600 K": [-500, -304, -129, null], "900 K": [-554, -357, -173, -47]}}, "conductivity_over_relaxation_time_1e18_per_ohm_m_s": {"300 K": [0.053, 0.53, 5.0, null], "600 K": [0.051, 0.5, 4.8, null], "900 K": [0.047, 0.47, 4.5, 26]}, "conductivity_over_relaxation_time_by_axis_1e18_per_ohm_m_s": {"a": {"300 K": [0.057, 0.56, 5.3, null], "600 K": [0.054, 0.54, 5.1, null], "900 K": [0.05, 0.5, 4.7, 26]}, "c": {"300 K": [0.046, 0.46, 4.3, null], "600 K": [0.044, 0.44, 4.1, null], "900 K": [0.041, 0.41, 3.9, 24]}}, "fermi_level_above_the_conduction_band_bottom_eV": {"300 K": [-0.06, 0.01, 0.14, null], "600 K": [-0.17, -0.05, 0.12, null], "900 K": [-0.31, -0.12, 0.09, 0.48]}, "conductivity_mass_in_electron_masses": {"300 K": [0.53, 0.54, 0.57, null], "600 K": [0.56, 0.56, 0.59, null], "900 K": [0.6, 0.6, 0.63, 1.1]}, "seebeck_mass_in_electron_masses": {"300 K": [0.52, 0.52, 0.52, null], "600 K": [0.52, 0.52, 0.53, null], "900 K": [0.53, 0.53, 0.53, 0.47]}, "highest_power_factor_over_relaxation_time_1e10_W_per_m_K2_s": {"300 K": 3.0, "600 K": 7.9, "900 K": 13}, "doping_at_that_power_factor_per_cm3": {"300 K": 3e+19, "600 K": 8e+19, "900 K": 1e+20}, "seebeck_coefficient_at_that_power_factor_microvolt_per_K": {"300 K": -137, "600 K": -141, "900 K": -149}, "gap_of_these_bands_eV": 6.44}, "ground_state": {"method": "r²SCAN", "program": "dft", "energy_above_hull_meV_per_atom": 7, "magnetic_order": "none"}, "notes_on_the_results": {"notes": ["The bands are r²SCAN's, corrected by a fit to HSE06's own levels at 36 k-points. Near the edges the fit misses a point that is left out of it by about 1 meV, on average.", "The bands have a gap of 6.44 eV, against a gap of 5.35 eV in r²SCAN with spin–orbit coupling.", "Within 0.3 eV of their bottom, the conduction bands have minima at Γ (one valley).", "A null Seebeck coefficient at one doping is where the Fermi level would lie over 0.5 eV beyond the gap, which wasn't calculated."]}, "run_times": {"this_property": ["r²SCAN+SOC single point with band energies, 5 runs (32 atoms, 3×3×3 k-mesh): from 17 s (bands at 6 k-points) to 48 s (bands at 38 k-points) on 16 vCPUs (AMD EPYC), summing to 3.0 min.", "Gaussian-process model of a hybrid's correction to the bands, 3 runs: 1 to 2 s each on 4 vCPUs (AMD EPYC), summing to 5 s.", "HSE06+SOC single point with band energies, 5 runs (32 atoms, 3×3×3 k-mesh, bands at 6 k-points, light settings): 4.0 to 5.0 min each on 16 vCPUs (AMD EPYC), summing to 23 min.", "BoltzTraP2, band interpolation and Boltzmann transport (32 atoms, 20 bands, 87 irreducible k-points): 5 s on 4 vCPUs (AMD EPYC).", "BoltzTraP2, band interpolation and search for valleys (32 atoms, 20 bands, 87 irreducible k-points): 2 s on 4 vCPUs (AMD EPYC).", "Together these used 6.9 vCPU-hours."]}}